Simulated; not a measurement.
{"formula": "CaSnO3", "space_group": "R-3c", "property": "phonon spectrum", "method": {"name": "harmonic phonons by finite displacements in r²SCAN", "program": "Our DFT code for the forces and phonopy 4.13 for the dynamical matrices, with our own scripts for the force constants, their interpolation and the sums", "known_error": "In our tests of r²SCAN, 11 of 136 crystals with a measured structure had an imaginary mode, and in 7 crystals whose lowest mode was at 20i to 73i cm⁻¹, VASP's lay within 9 cm⁻¹ of it. Those tests had phonopy's usual interpolation, and not this one, which hasn't been tested against measurement. It's least sure for the softest sound waves, which it can make too stiff or too soft, above all in layers, chains or molecules."}, "notes": ["The force constants are from frozen waves at 4 distinct wavevectors, on a superlattice that is at least 11 Å across.", "The LO–TO splitting is from Born charges and ε∞ found by perturbation theory in our DFT code with r²SCAN.", "The zone's boundary is listed only where a wave doubles the cell.", "A negative frequency is an imaginary one.", "Wavevectors q are in the reciprocal axes of the conventional cell.", "The values leave out spin–orbit coupling.", "The remaining notes are on the crystal's structure and ground state.", "The gap in r²SCAN is typically 20 to 30% too narrow, by our tests."], "caution": "Some of these results are doubtful; see the notes after them.", "structure": {"cell": {"a": 5.639, "c": 13.65}, "sites": [["Ca", "6a", 0, 0, 0.25], ["Sn", "6b", 0, 0, 0], ["O", "18e", 0.4081, 0, 0.25]], "relaxed_in": "r²SCAN", "starting_structure": "a calculated one from the Open Quantum Materials Database"}, "values": {"has_imaginary_modes": true, "most_imaginary_frequency_cm-1": -108, "most_imaginary_at": "Γ", "highest_frequency_cm-1": 758, "optical_frequencies_at_gamma_cm-1": [-108, 13, 13, 41, 109, 109, 233, 233, 242, 268, 268, 268, 278, 278, 340, 357, 379, 379, 417, 450, 450, 527, 527, 624, 668, 668, 758], "frequencies_at_zone_boundary_cm-1": {"q = (1/2, 0, 1/2)": [-59, -59, 79, 79, 98, 98, 122, 122, 171, 171, 216, 216, 259, 259, 283, 283, 311, 311, 372, 372, 420, 420, 497, 497, 588, 588, 609, 609, 755, 755], "q = (0, 1/2, 1)": [-58, -41, 94, 95, 117, 151, 153, 158, 186, 186, 204, 208, 217, 223, 250, 276, 331, 356, 383, 398, 411, 429, 475, 489, 530, 639, 641, 659, 714, 739], "q = (0, 0, 3/2)": [83, 83, 83, 83, 89, 89, 201, 201, 201, 201, 203, 203, 270, 270, 270, 270, 337, 337, 407, 407, 418, 418, 418, 418, 610, 610, 610, 610, 747, 747]}, "dispersion_cm-1": {"(ζ, 0, 0)": {"ζ = 0": [-108, 0, 0, 0, 13, 13, 41, 109, 150, 233, 240, 242, 268, 268, 268, 278, 280, 340, 357, 379, 417, 450, 450, 519, 527, 527, 624, 668, 754, 758], "ζ = 3/4*": [-18, 63, 94, 101, 109, 114, 127, 160, 162, 180, 220, 239, 245, 256, 286, 289, 295, 345, 370, 388, 406, 432, 466, 469, 565, 603, 615, 646, 740, 750], "ζ = 3/2": [-58, -41, 94, 95, 117, 151, 153, 158, 186, 186, 204, 208, 217, 223, 250, 276, 331, 356, 383, 398, 411, 429, 475, 489, 530, 639, 641, 659, 714, 739]}, "(ζ, ζ, 0)": {"ζ = 0": [-108, 0, 0, 0, 13, 13, 41, 109, 150, 233, 240, 242, 268, 268, 268, 278, 280, 340, 357, 379, 417, 450, 450, 519, 527, 527, 624, 668, 754, 758], "ζ = 1/3*": [-66, -36, 73, 101, 112, 134, 140, 140, 155, 177, 199, 209, 249, 256, 273, 292, 295, 329, 382, 383, 417, 424, 491, 495, 566, 602, 616, 647, 742, 744], "ζ = 1/2": [-58, -41, 94, 95, 117, 151, 153, 158, 186, 186, 204, 208, 217, 223, 250, 276, 331, 356, 383, 398, 411, 429, 475, 489, 530, 639, 641, 659, 714, 739]}, "(0, 0, ζ)": {"ζ = 0": [0, 0, 0, 13, 13, 41, 109, 109, 165, 233, 233, 268, 268, 268, 278, 278, 340, 350, 357, 379, 379, 417, 450, 450, 527, 527, 668, 668, 732, 758], "ζ = 3/8*": [-25, -25, 39, 49, 49, 61, 124, 124, 160, 234, 234, 260, 260, 264, 282, 282, 332, 357, 362, 382, 382, 416, 448, 448, 534, 534, 664, 664, 733, 757], "ζ = 3/4*": [21, 21, 41, 80, 80, 117, 145, 150, 150, 234, 234, 250, 251, 251, 283, 283, 327, 354, 379, 389, 389, 415, 443, 443, 554, 554, 653, 653, 736, 756], "ζ = 3/2": [83, 83, 83, 83, 89, 89, 201, 201, 201, 201, 203, 203, 270, 270, 270, 270, 337, 337, 407, 407, 418, 418, 418, 418, 610, 610, 610, 610, 747, 747]}}, "density_of_states": {"bin_width_cm-1": 40, "percent_of_modes": [2, 4, 8, 8, 7, 7, 9, 6, 4, 6, 7, 3, 4, 2, 3, 5, 3, 0, 7], "percent_imaginary": 4.6}, "mean_frequency_cm-1": null, "zero_point_energy_meV_per_atom": null, "vibrational_entropy_J_per_K_mol_atoms": null, "isochoric_heat_capacity_J_per_K_mol_atoms": null}, "ground_state": {"method": "r²SCAN", "program": "our DFT code", "energy_above_hull_meV_per_atom": 35, "magnetic_order": "none"}, "notes_on_the_results": {"notes": ["For the interpolation, each force constant, apart from the dipoles' part, which is summed by Ewald's method, is shared among its pair's periodic images, with weights that fall as the seventh power of their distance, and the shares are then adjusted to meet Born and Huang's conditions of rotational invariance and zero stress. That leaves the modes at the superlattice's own wavevectors as they were calculated.", "There are imaginary modes at 3 of the 4 wavevectors that were calculated. The lowest calculated mode is 108i cm⁻¹ at Γ. It has 60% of its kinetic energy on Ca and 39% on O, and moves the atoms mostly along c. Ca moves furthest. So the crystal would distort at 0 K, unless zero-point motion prevents it. Heat can make such a structure stable, which harmonic phonons can't show.", "The optical frequencies at Γ are without the shift of the longitudinal modes, which takes none above the highest.", "The sums over the modes don't count as values, since they need every mode to be real. With every imaginary mode, which is 4.6% of all, taken as a real one of the same size, the sums over the zone give a mean frequency of 324 cm⁻¹, a zero-point energy of 60.2 meV per atom, and at 298 K an entropy of 23.6 and a heat capacity of 19.8 J/(K·mol of atoms). The lowest gap in the spectrum runs from 519 to 527 cm⁻¹.", "The dispersion's lines are in the reciprocal axes of the conventional cell, and run from Γ up to the wave that doubles the primitive cell. A point with * is interpolated, which is least sure for the lowest branches, and can make a real mode imaginary, or an imaginary one real. At ζ = 0 the longitudinal modes have their shift for that direction.", "The remaining notes are on the crystal's structure and ground state.", "The crystal lies 35 meV per atom above another structure of this formula, a measured one (COD 9015404) in space group Pnma."]}, "run_times": {"this_property": ["Our DFT code, r²SCAN single point, 9 runs (10 atoms, 128 k-points): 7 to 16 s each on 4 vCPUs (AMD EPYC), summing to 2.0 min.", "Our DFT code, r²SCAN single point, 21 runs (20 atoms, 64 k-points): 6 to 18 s each on 16 vCPUs, summing to 3.2 min.", "Our DFT code, r²SCAN DFPT permittivity and Born charges with their ground state (10 atoms, 4×4×4 k-mesh, further k-points of its own for the field's response): 17 s on 4 vCPUs (AMD EPYC).", "phonopy, phonon spectrum and thermal properties from given force constants (10 atoms): 3 s on 4 vCPUs (Intel Xeon).", "phonopy, phonon spectrum and thermal properties from given force constants (10 atoms): 9 s on 1 vCPU (Intel Xeon).", "phonopy, phonon density of states from given force constants (10 atoms): 3 s on 1 vCPU (Intel Xeon).", "phonopy, phonon dispersion from given force constants (10 atoms): 1 s on 1 vCPU (Intel Xeon).", "Together these used 62 vCPU-minutes."]}}